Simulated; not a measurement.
{"formula": "Ba2MgBiSb", "space_group": "Cmc2_1", "property": "point defect", "of": {"defect": "K on Ba's site", "site": ["Ba", "4a", 0, 0.2022, 0.3171]}, "method": {"name": "r²SCAN+rVV10 supercell at one k-point, searched from several starting structures in PBEsol, corrected for its size, and set against HSE06's band edges", "program": "VASP 6.6.1, with our DFT code for the band edges and the permittivity, and pydefect 0.10.1 for the correction", "known_error": "Twenty-four acceptors' levels were 0.26 eV from measured ones on average, and mostly too deep; formation energies were 0.5 eV off for Schottky and Frenkel pairs, nearly all in halides, and a like calculation of neutral oxygen vacancies was 0.8 eV off."}, "notes": ["Only the nearest neighbours are listed, so longer bonds may be left out.", "The remaining notes are on the crystal's structure and ground state.", "The ground state's two gaps alone don't show whether spin–orbit coupling has inverted the bands.", "Without spin–orbit coupling, the gap in r²SCAN+rVV10 of a compound of Pb, Bi or Po can be far wider than the real one, as it is in PbTe and Bi₂Te₃.", "With spin–orbit coupling a gap in r²SCAN+rVV10 is usually too narrow, unless the bands are inverted, so it needn't be nearer the real one than the gap without."], "caution": "Some of these results are doubtful; see the notes after them.", "structure": {"cell": {"a": 4.957, "b": 18.597, "c": 8.423}, "sites": [["Ba", "4a", 0, 0.033, 0], ["Ba", "4a", 0, 0.2022, 0.3171], ["Mg", "4a", 0, 0.4085, 0.145], ["Bi", "4a", 0, 0.1693, 0.7258], ["Sb", "4a", 0, 0.44, 0.7946]], "relaxed_in": "r²SCAN+rVV10", "starting_structure": "a calculated one from the Open Quantum Materials Database"}, "values": {"host_band_gap_eV": 1.19, "stable_charges": [0, -1], "transition_levels": [{"charges": "0/-1", "above_valence_band_eV": 0.02, "below_conduction_band_eV": 1.17, "kind": "shallow acceptor"}], "formation_energy_with_fermi_level_at_valence_band_top_eV": {"0": 1.07, "-1": 1.09}, "formation_energy_with_fermi_level_in_mid_gap_eV": 0.49, "growth_for_these_energies": {"favours_the_defect": "most", "chemical_potentials_from_elements_at_0_K_eV": {"K": -0.65, "Ba": -1.63}, "in_equilibrium_with": ["the phases into which the crystal would decompose, in its place", "solid Ba₂MgBi₂ (structure by analogy)", "solid Ba₂MgSb₂ (structure by analogy)", "solid Ba₅Bi₄ (structure by analogy)", "solid BaMg₂Sb₂ from the Materials Project", "solid KMgSb from the Materials Project"]}}, "ground_state": {"method": "r²SCAN+rVV10", "program": "our DFT code", "energy_above_hull_meV_per_atom": 5, "magnetic_order": "none"}, "notes_on_the_results": {"notes": ["Charges from +1 to −1 were calculated, in a supercell of 50 atoms whose images lie 12.8 Å apart. There, at one mean-value k-point, away from Γ, VASP relaxed nine defect structures with PBEsol, and then, with r²SCAN+rVV10, the best at each charge that the defect held. A relaxation stops, often at its first step in the second functional, once it is predicted to gain under 4 meV more in the first or 8 meV in the second, and that gain is counted. One that runs out of steps may have up to 50 meV left. The size correction (after Kumagai and Oba) uses a static permittivity of 15.3 to 15.9 by axis. Of two sites it is on the one that is lowest at a charge of −1, by 0.06 eV in PBEsol. Its other charges were started only there, and on another site its levels may differ.", "Aligned by the mean electrostatic potential, HSE06's valence-band top lies 0.17 eV below r²SCAN+rVV10's, and its conduction-band bottom 0.10 eV above r²SCAN+rVV10's, whose gap is 0.92 eV with the supercell's settings. These values leave out spin–orbit coupling, which narrows the ground state's gap by 0.30 eV. Unless it is said below, a deep level stays put while those edges move, so its depth changes by that edge's shift.", "The level (0/−1) is shallow: no deeper state of its hole was found by a search that began in PBEsol, and a hydrogen-like model with a calculated band mass of 0.39 free-electron masses binds it by roughly 0.022 eV.", "At a charge of −1, it has 3 Bi at 3.54 Å, 2 Sb at 3.70 Å, 1 Ba at 4.06 Å and 3 Mg at 4.07 to 4.25 Å, where Ba had 3 Bi at 3.50 to 3.53 Å, 2 Sb at 3.63 Å, 3 Mg at 4.10 to 4.24 Å and 1 Ba at 4.13 Å.", "These energies put the crystal 5 meV per atom above its competing phases of other formulas, which is within the functional's error, so it is taken as level with them, which narrows the chemical potentials' range or fixes them.", "With the Fermi level less than 0.10 eV below the conduction-band bottom its energy is below zero, so it would form until it had pushed the Fermi level back.", "Another form of this crystal is 1 meV per atom lower, so this one may be unstable to a distortion that this supercell can't hold."]}, "run_times": {"this_property": ["Our DFT code, r²SCAN single point, 2 runs (10 atoms): 15 s (24 k-points) and 37 s (144 k-points) on 4 vCPUs (AMD EPYC).", "Our DFT code, r²SCAN single point with band energies, 2 runs (10 atoms, 24 k-points): 18 s (bands at 9 k-points) and 37 s (bands at 47 k-points) on 4 vCPUs (AMD EPYC).", "Our DFT code, HSE06 single point with band energies (10 atoms, 48 k-points, bands at 2 k-points): 1.8 min on 32 vCPUs (AMD EPYC).", "Our DFT code, r²SCAN single point with band energies (10 atoms, 48 k-points, bands at 4 k-points): 18 s on 4 vCPUs (AMD EPYC).", "Our DFT code, r²SCAN DFPT Γ-point phonons, permittivity and Born charges with their ground state (10 atoms, 60 k-points, 225-point k-mesh for the density and further k-points of its own for the field's response): 2.5 min on 16 vCPUs (AMD EPYC).", "pydefect, finite-size charge corrections, 9 runs: 2 s each on 4 vCPUs (AMD EPYC), summing to 18 s.", "Its runs, timed or not, include those on the perfect crystal, and any on an element, but not those behind its hull of competing phases."]}}